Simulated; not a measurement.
{"formula": "CeFe3(BO3)4", "space_group": "R32", "property": "refractive index and optical absorption", "method": {"name": "r²SCAN+U by independent particles, moved to HSE06's gap, without excitons, local fields, phonons or spin–orbit coupling", "program": "dft", "known_error": "We have no test on magnets, and in our tests on 54 other crystals with direct gaps over 1.2 eV, it missed the refractive index measured below the gap by 3% on average."}, "notes": ["Spin–orbit coupling, which is left out, splits a partly filled f shell, and may change the gap and this spectrum markedly.", "The onsets share the error of HSE06's gap. In our tests on 44 magnetic insulators of 3d metals, HSE06 missed the measured gap, mostly an edge of absorption, by 0.7 eV on average, and was usually too wide.", "The remaining notes are on the crystal's structure and ground state.", "In our tests on oxides, the gap in r²SCAN with a U missed measured ones by 0.5 eV on average, and was about as often too wide as too narrow.", "r²SCAN+U can choose the wrong magnetic order, or give one to a crystal that really has none."], "caution": "Some of these results are doubtful; see the notes after them.", "structure": {"cell": {"a": 9.626, "c": 7.667}, "sites": [["Ce", "3a", 0, 0, 0], ["Fe", "9d", 0.5504, 0, 0], ["B", "3b", 0, 0, 0.5], ["B", "9e", 0.4464, 0, 0.5], ["O", "9e", 0.5897, 0, 0.5], ["O", "9e", 0.8564, 0, 0.5], ["O", "18f", 0.0257, 0.2154, 0.1865]], "relaxed_in": "r²SCAN+U (U = 1 eV on Ce and 2.5 eV on Fe)", "starting_structure": "a calculated one from the Alexandria database"}, "values": {"refractive_index_at_long_wavelengths": 1.91, "electronic_permittivity": 3.67, "refractive_index_at_589_nm": 1.99, "refractive_index_at_589_nm_by_polarisation": {"across c": 2.0, "along c": 1.96}, "birefringence_at_long_wavelengths": 0.069, "birefringence_at_589_nm": 0.045, "abbe_number": null, "onset_of_direct_absorption_at_1_per_μm_eV": 2.33, "onset_above_band_gap_eV": 0.01, "onset_of_direct_absorption_at_10_per_μm_eV": 4.61, "direct_absorption_at_589_nm_per_μm": 0, "efficiency_of_an_ideal_solar_cell_0.5_μm_thick_by_direct_absorption_percent": 6.0}, "ground_state": {"method": "r²SCAN+U", "program": "dft", "energy_above_hull_meV_per_atom": 11, "magnetic_order": "antiferromagnetic"}, "notes_on_the_results": {"notes": ["Every transition is moved up by 1.52 eV, which makes the least direct gap 2.33 eV, as in HSE06. That is also its band gap, to within 0.02 eV.", "The transition across r²SCAN+U's least direct gap is forbidden or nearly so: its Kane energy 2|p|²/m is under 0.01 eV. No transition at that point up to 3.0 eV higher has a mean Kane energy of 1 eV.", "The polarisations' onsets lie close together: their spread, from where one reaches 1 per μm to where all do, is 0.04 eV.", "Up to 9 eV, the mean ε₂, smoothed by 0.1 eV, has peaks of 0.26 at 3.3 eV, 1.9 at 4.8 eV, 3.3 at 5.6 eV and 3.1 at 6.5 eV.", "The mean index doesn't rise from 656 nm to 486, where it is 1.96 and 1.90, so it has no Abbe number.", "Sunlight (AM1.5G) offers 8.7 mA/cm² above the band gap of 2.31 eV, of which a film 500 nm thick on a mirror, with no reflection at its front, absorbs 3.3. With only the radiative loss of a perfect absorber with that gap, a film's efficiency would be 6.0%. That is as uncertain as the absorption near the edge.", "The shift exceeds the gap that it corrects, so the strength of the absorption near the edge is uncertain. Where that absorption is strong, the index is uncertain too, even at long wavelengths. In a magnet one shift for all transitions is crude, and those within an ion's own shell, which colour many such crystals, are missing. r²SCAN+U misplaces the f levels of Ce, so the transitions from or to them are unreliable."]}, "run_times": {"this_property": ["HSE06 single point with band energies (40 atoms, 3×3×3 k-mesh, bands at 3 k-points, spin-polarised): 8.4 min on 16 vCPUs (AMD EPYC).", "r²SCAN+U single point with independent-particle optics, 2 runs (40 atoms, 108 k-points, spin-polarised): 62 s (1 k-point for the optics, 103 empty bands) and 48 min (153 empty bands, k·p interpolation between the k-points) on 16 vCPUs (Intel Xeon).", "Together these used 15 vCPU-hours."]}}